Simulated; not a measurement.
{"formula": "RbLi4Ag3F12", "space_group": "Im-3", "property": "a calculation that gave no result", "of": {"calculation": "magnetocrystalline anisotropy", "settings": {"functional": "r2SCAN", "self-consistent": false}}, "method": {"name": "magnetocrystalline anisotropy, for the crystal as relaxed in r²SCAN", "program": "dft"}, "notes": ["The remaining notes are on the crystal's structure and ground state.", "Without a U, r²SCAN can turn an insulating oxide or halide with moments into a metal.", "r²SCAN can give a metal moments that are too large, or that the real one lacks, and can choose the wrong order."], "caution": "The crystal's structure or ground state is in some doubt; see the notes after the results.", "structure": {"cell": {"a": 7.724}, "sites": [["Rb", "2a", 0, 0, 0], ["Li", "8c", 0.25, 0.25, 0.25], ["Ag", "6b", 0, 0.5, 0.5], ["F", "24g", 0, 0.1872, 0.3125]], "relaxed_in": "r²SCAN", "starting_structure": "a calculated one from the Alexandria database"}, "ground_state": {"method": "r²SCAN", "program": "dft", "energy_above_hull_meV_per_atom": 11, "magnetic_order": "ferromagnetic", "kind_of_order_is_decided_in_this_method": false}, "notes_on_the_results": {"notes": ["No orbital moments are given, since the spins' response to spin–orbit coupling could not be solved. By its cubic symmetry the crystal has no anisotropy of second order.", "The remaining notes are on the crystal's structure and ground state.", "The magnetic order is undecided, since the lowest states are too close to rank with confidence.", "The ground state's Fermi level lies less than 0.1 eV above a gap of about 0.9 eV, with 2 electrons between them for every 20 atoms, and less than 0.1 eV below a gap of about 0.9 eV, with 1 hole between them for every 20 atoms."]}, "run_times": {"this_calculation": ["r²SCAN single point with force-theorem magnetic anisotropy, stopped by an error (20 atoms, 6×6×6 k-mesh, spin-polarised): 23 s on 16 vCPUs (Intel Xeon)."]}}